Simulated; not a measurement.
{"formula": "Fe2CrO5", "space_group": "C2/c", "property": "refractive index and optical absorption", "method": {"name": "r²SCAN+U by independent particles, moved to HSE06's gap, without excitons, local fields, phonons or spin–orbit coupling", "program": "dft", "known_error": "We have no test on magnets, and in our tests on 54 other crystals with direct gaps over 1.2 eV, it missed the refractive index measured below the gap by 3% on average."}, "notes": ["The onsets share the error of HSE06's gap. In our tests on 44 magnetic insulators of 3d metals, HSE06 missed the measured gap, mostly an edge of absorption, by 0.7 eV on average, and was usually too wide.", "The remaining notes are on the crystal's structure and ground state.", "In our tests on oxides, the gap in r²SCAN with a U missed measured ones by 0.5 eV on average, and was about as often too wide as too narrow.", "r²SCAN+U can choose the wrong magnetic order, or give one to a crystal that really has none."], "caution": "Some of these results are doubtful; see the notes after them.", "structure": {"cell": {"a": 10.063, "b": 5.015, "c": 6.918, "beta": 111.61}, "sites": [["Fe", "8f", 0.1343, 0.4916, 0.2289], ["Cr", "4a", 0, 0, 0], ["O", "4e", 0, 0.8217, 0.25], ["O", "8f", 0.0833, 0.3359, 0.4531], ["O", "8f", 0.18, 0.1445, 0.145]], "relaxed_in": "r²SCAN+U (U = 2.5 eV on Fe and 1 eV on Cr)", "starting_structure": "a calculated one from the Alexandria database"}, "values": {"refractive_index_at_long_wavelengths": 2.52, "electronic_permittivity": 6.37, "refractive_index_at_589_nm": 3.13, "refractive_index_at_589_nm_by_polarisation": {"along b": 2.89, "at 31° from c": 3.07, "at 53° from a": 3.4}, "birefringence_at_long_wavelengths": 0.152, "birefringence_at_589_nm": 0.508, "abbe_number": null, "onset_of_direct_absorption_at_1_per_μm_eV": 2.1, "onset_above_band_gap_eV": 0.11, "onset_of_direct_absorption_at_10_per_μm_eV": 2.23, "direct_absorption_at_589_nm_per_μm": 1.7, "efficiency_of_an_ideal_solar_cell_0.5_μm_thick_by_direct_absorption_percent": 19.2}, "ground_state": {"method": "r²SCAN+U", "program": "dft", "energy_above_hull_meV_per_atom": 60, "magnetic_order": "antiferromagnetic"}, "notes_on_the_results": {"notes": ["Every transition is moved up by 1.39 eV, which makes the least direct gap 2.10 eV, as in HSE06. The band gap in HSE06 is 2.00 eV, and without phonons nothing is absorbed between the two.", "The transition across r²SCAN+U's least direct gap is weak: its Kane energy 2|p|²/m is 0.05 eV, as a mean over polarisations. No transition at that point up to 3.0 eV higher has a mean Kane energy of 1 eV.", "The polarisations' onsets lie close together: their spread, from where one reaches 1 per μm to where all do, is 0.02 eV.", "Up to 9 eV, the mean ε₂, smoothed by 0.1 eV, has peaks of 2.7 at 2.3 eV, 3.4 at 2.7 eV and 7.1 at 5.9 eV.", "Light of 589 nm lies above the direct gap, so the index there is the real part of a complex one, which we haven't tested and which can change fast with the wavelength. The mean index rises by 0.2596 from 656 to 486 nm, for an Abbe number of 8.2, which doesn't count, since the crystal absorbs at or near those wavelengths.", "Sunlight (AM1.5G) offers 14.7 mA/cm² above the band gap of 2.00 eV, of which a film 500 nm thick on a mirror, with no reflection at its front, absorbs 12.3 by direct transitions. With only the radiative loss of a perfect absorber with that gap, a film's efficiency would be 19.2%. That is as uncertain as the absorption near the edge.", "The shift exceeds the gap that it corrects, so the strength of the absorption near the edge is uncertain. Where that absorption is strong, the index is uncertain too, even at long wavelengths. In a magnet one shift for all transitions is crude, and those within an ion's own shell, which colour many such crystals, are missing. Its magnetic order, with its orbitals, has less symmetry than the given structure, and so adds to any difference between polarisations. Domains, or warmth, would average that part out.", "The remaining notes are on the crystal's structure and ground state.", "Learned potentials relaxed some other structures of this formula and put them higher, and DFT didn't calculate them, so one may still be lower.", "In its magnetic order, a distortion shifts atoms by up to 0.03 Å, which is averaged out in the structure that is given."]}, "run_times": {"this_property": ["HSE06 single point with band energies (32 atoms, 24 k-points, bands at 7 k-points, spin-polarised): 1.7 min on 16 vCPUs (AMD EPYC).", "r²SCAN+U single point with independent-particle optics (32 atoms, 120 k-points, 291 bands, k·p interpolation between the k-points, spin-polarised): 4.3 min on 16 vCPUs (AMD EPYC).", "r²SCAN+U single point with independent-particle optics (32 atoms, 120 k-points, 1 k-point for the optics, 99 empty bands, spin-polarised): 3.1 min on 16 vCPUs (AMD EPYC).", "Together these used 2.4 vCPU-hours."]}}